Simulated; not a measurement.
{"title": "Selective deposition: a molecule's loss from a full layer of Et₂S [diethyl sulfide] on bare Ru(0001), by H₂O [water]", "notation": "A star marks what is bound to the surface. Where an atom or a bond is called the face's, it may be the layer's.", "scope": "Only a few sorts of loss were searched, and “the by-product” is whatever leaves the layer. The co-reactant has to react within the layer. Any that splits elsewhere on the metal and diffuses in is left out. No other isomer of what leaves was searched.", "series": [{"series": "Selective deposition: a molecule's loss from a layer of Et₂S [diethyl sulfide] on each surface, by H₂O [water]", "what_changes": "the surface"}, {"series": "Selective deposition: a molecule's loss from a layer of each inhibitor on bare Ru(0001), by H₂O [water]", "what_changes": "the inhibitor"}, {"series": "Selective deposition: a molecule's loss from a layer of Et₂S [diethyl sulfide] on bare Ru(0001), by each co-reactant", "what_changes": "the co-reactant"}], "method": {"slab": "The slab was cut from the bulk crystal, with 4 atomic layers. The lowest 2 are held at the bulk's places. Its pattern was then repeated in a wider cell. It carries a layer of C₂H₅S and C₂H₅ from Et₂S, held by S–Ru bonds (Et₂S → C₂H₅S* + C₂H₅*), with 4 in the cell, or 2.5 per nm². Learned potentials proposed that packing, and it's full by our own criterion. For each sort of loss up to three molecules were tried, from the half that the potential finds better held (or the nearest pairs, for a disulfide), and the easiest is given. A weaker one may go sooner, and the last ones later. For this record DFT relaxed all but the 50 held atoms of the slab's 160 (Ru₁₀₀C₁₆H₄₀S₄), in a periodic cell of 13.49 by 13.49 Å at 120° (1.57 nm²) that is 27.5 Å high.", "dft": "Plane-wave PAW DFT, with a cutoff of 540 eV (around which the plane waves fade out), a 2×2 mesh of k-points shifted from Γ by 0.5 and 0.5 of a step, Gaussian smearing of 0.2 eV and a dipole correction. Each gas is one molecule in a box, at the same cutoff. Structures were converged on r²SCAN+rVV10's own forces, to 0.03 eV/Å unless a doubt says otherwise, by our optimiser, in which a learned potential only chooses the next point. Each energy is then a single point with a search for lower electronic states, magnetic ones included. The values in optB88-vdW, rev-vdW-DF2 and RPBE are such single points on r²SCAN+rVV10's structures, and not those methods' own minima or saddles. RPBE has no dispersion term, so can put a state that dispersion binds, as it does a large adsorbed molecule, far too high.", "search_for_poses": "The bound state is the lowest unreacted one that the searches for reactions met, so only places near the reacting sites were tried.", "search_for_reactions": "The sorts of reaction were chosen by rule, from the molecule's groups and the face's sites. Each was searched with the potential PET-MAD (PET-MAD-S 1.6, learned from r²SCAN without spin), with D3(BJ) added, from many docked starts at a few sites of each kind, by climbing from half-made bonds and by driving them. DFT followed the likeliest paths of the likeliest sorts, going by their tops and by how firmly their products are held. A product is its own path's, and a lower one may lie at another site. A saddle has a negative curvature in DFT, and was followed down on both sides. No barrier was searched for between the gas, the bound state and a path's own start. A lower path, or another reaction altogether, may exist.", "warnings": "The optimiser's points go through the program's interface for dynamics, which can warn of a trajectory's energy whenever the search jumps to an unrelated structure. A real change of electronic state at a given structure shows against its single point, and is then listed as a doubt.", "states": "All of these are r²SCAN+rVV10's, unless a key names another method. An atom's number is its place in the cell, and a bonded neighbour is any atom within about 1.3 times the sum of the covalent radii, which at a saddle can be a mere contact. Energies count from the surface before the step, with any arriving gas far away. An imaginary wavenumber is from DFT's curvature along a direction that the optimiser's model gave, so its size is a lower limit. Where a molecule has no bound empty level, its LUMO is a state of its box. A d band's centre is taken from 10 eV below the Fermi level to 5 eV above. The dipole is the whole cell's, and is positive where its positive end is on top. Lists of vibrations hold the other atoms still, and so can give a smaller imaginary one. Positions are those of the molecule and the atoms that hold it, with the vacuum along +z."}, "known_errors": ["This method's transition states missed our check against measurements: r²SCAN+rVV10 put 18 of 19, mostly of small molecules on silicon and metals, lower against the gas than experiments do, and was off by 0.38 eV on average (76% of their mean size, or 3.7 decades in a rate at 250 °C), and rev-vdW-DF2 by 0.30 eV (59%). A second check judged r²SCAN+rVV10's mean errors by pass marks that we fixed beforehand. Its measurements are mostly of small molecules, and its desorptions mostly of weakly bound ones, near 200 K. The 55 free-energy barriers to desorption from metals were 22% off, mostly too high, which passes, but is no better than guessing one value for all (rev-vdW-DF2 was 30% off, mostly too low, and misses). Without Au and Ag r²SCAN+rVV10's error is 32%, which would miss. The 31 on bare oxides and graphite were 18% off, which passes (rev-vdW-DF2 was 29% off, and misses). The 20 prefactors of desorption were 1.5 decades off, mostly too high, which only just passes, but is no better than guessing one value for all. The 16 free-energy barriers to a first reaction on metals were 26% off, mostly too low, which misses (rev-vdW-DF2 was 26% off, mostly too low, and misses). The 14 free-energy barriers to a layer's decomposition on metals were 51% off, mostly too high, which misses, and is no better than guessing one value for all (rev-vdW-DF2 was 50% off, and misses). The worst was four times too high, in a perfect layer that left its fragments no free site, and 3 more layers gave no value. The 10 chances that a precursor reacts at a collision were 4.2 decades off, too high in 8, which misses, and is no better than guessing one value for all (rev-vdW-DF2 was 4.0 decades off, too high in 8, and misses). About half of those references are our estimates from the dose that saturates a face, whereas the calculation is for its best site. The 12 chances that H₂ or CH₄ reacts at a collision with a metal were 1.6 decades off, too high in 12, which passes (rev-vdW-DF2 was 1.0 decades off, too high in 10, and passes). The 43 full layers' densities were 27% off, which misses. On metals the outcome was right for 42 of 43 molecules that react on heating, and 18 of 27 that leave whole, which misses. Another 5 of its slowest cases hadn't ended. No rate was checked for a precursor of Mo, Ru or Hf, on a native oxide, or for any precursor on a layer.", "Outside the rates, energies are electronic ones, extrapolated to no smearing, with no zero-point, thermal or entropy terms and no spin–orbit coupling. They hold for this slab and coverage, and the slab's size wasn't varied for this case.", "The layer is one small, perfect patch, and its neighbours' rearranging adds noise to every energy. A molecule beside a gap, a step or an earlier loss may go much sooner. One that has made further bonds to the face or to its neighbours, which this layer leaves out, may go much later.", "These are calculated steps on ideal slabs, and no forecast of whether or where a film grows, even where the methods agree. A rule that we built on such steps called 22 of 50 published cases of selective deposition rightly (44%), where always saying “no selectivity” gets 25."], "doubts": ["Some of these results are doubtful; see the notes after them."], "binding": {"reference": "The binding counts from another form of the surface, 0.07 eV below the prepared one in r²SCAN+rVV10, which was met in this search, so that the surface's own rearrangement isn't taken for binding. “The surface alone” below is that form, whose levels and dipole can differ from the prepared one's.", "value": {"quantity": "adsorption energy, which is negative where it binds. With its sign turned it's the barrier to desorption, if none lies in the way of adsorption", "eV": {"r²SCAN+rVV10": -0.55, "optB88-vdW": -0.34, "rev-vdW-DF2": -0.35, "RPBE": 0.38}, "agreement": "The slab's 3 methods with dispersion agree on the sign, and span 0.21 eV, or 38% of r²SCAN+rVV10's value. RPBE, without dispersion, has the opposite sign to r²SCAN+rVV10."}, "held_by": "1 bond between its O and the face's Ru and 1 hydrogen bond between its H and the face's S", "shortest_distances_Å": {"its O to the face's Ru": 2.3, "its H to the face's S": 2.44}, "states": {"the surface alone": {"bonded_neighbours_Å": {"Ru81": "9 Ru at 2.55 to 2.73"}, "bader_charges_e": {"Ru81": -0.01}, "work_function_eV": 2.97, "d_band_centres_from_the_fermi_level_eV": {"Ru81": -1.72}, "dipole_e_Å": 1.88}, "the free molecule": {"bonded_neighbours_Å": {"O161": "H162 0.96, H163 0.96", "H163": "O161 0.96"}, "bader_charges_e": {"O161": -1.13, "H163": 0.57}, "homo_lumo_gap_eV": {"r²SCAN+rVV10": 7.22}}, "the bound molecule": {"bonded_neighbours_Å": {"Ru81": "O161 2.30, 9 Ru at 2.56 to 2.74", "O161": "H162 0.98, H163 0.98, Ru81 2.30", "H163": "O161 0.98"}, "bader_charges_e": {"Ru81": 0.12, "O161": -1.17, "H163": 0.58, "sum over the atoms from the gas": -0.01}, "work_function_eV": 2.94, "dipole_e_Å": 1.9}}, "vibrations": {"method": "r²SCAN+rVV10, harmonic, with imaginary wavenumbers written as negative", "moving_atoms": "H2O", "zero_point_energy_less_the_reactants_eV": 0.08, "wavenumbers_per_cm": [3577, 3503, 1550, 623, 612, 269, 244, 199, 141]}, "positions_Å": "Ru81 -2.73 3.12 12.30; O161 -2.61 3.11 14.60; H162 -2.24 2.21 14.58; H163 -1.84 3.70 14.53"}, "reactions": [{"sort": "the group's replacement by the co-reactant", "equation": "C₂H₅S* + H₂O → C₂H₆S + OH*", "reacting_bonds": {"where_the_path's_search_began": "at a Ru atom bonded to nine Ru and one S, for the first molecule that was tried", "bonds_to_form": ["H162–S133"], "bonds_to_break": ["O161–H162"], "pairs_that_the_search_drew_together": ["O161–Ru80"], "bonds_free_to_break_or_stay": ["S133–Ru76", "S133–Ru80", "S133–Ru85"]}, "outcome": "One saddle was found on the path.", "reference": "Its energies count from another form of the surface, 0.07 eV below the prepared one in r²SCAN+rVV10.", "values": [{"quantity": "barrier, from the bound molecule to the highest saddle", "eV": {"r²SCAN+rVV10": 1.2, "optB88-vdW": 0.92, "rev-vdW-DF2": 1.05, "RPBE": 0.97}, "agreement": "The slab's 3 methods with dispersion span 0.28 eV, or 23% of r²SCAN+rVV10's value."}, {"quantity": "energy of the highest saddle, from the reactants apart", "eV": {"r²SCAN+rVV10": 0.66, "optB88-vdW": 0.59, "rev-vdW-DF2": 0.7, "RPBE": 1.36}, "agreement": "The slab's 3 methods with dispersion agree on the sign, and span 0.11 eV, or 17% of r²SCAN+rVV10's value. RPBE, without dispersion, has the same sign as r²SCAN+rVV10."}, {"quantity": "reaction energy with all the products on the surface, from the reactants apart", "eV": {"r²SCAN+rVV10": 0.57, "optB88-vdW": 0.51, "rev-vdW-DF2": 0.63, "RPBE": 1.33}, "agreement": "The slab's 3 methods with dispersion agree on the sign, and span 0.12 eV, or 21% of r²SCAN+rVV10's value. RPBE, without dispersion, has the same sign as r²SCAN+rVV10."}, {"quantity": "reaction energy with the by-product in the gas, from the reactants apart", "eV": {"r²SCAN+rVV10": 1.91, "optB88-vdW": 1.81, "rev-vdW-DF2": 1.84, "RPBE": 1.38}, "agreement": "The slab's 3 methods with dispersion agree on the sign, and span 0.10 eV, or 5% of r²SCAN+rVV10's value. RPBE, without dispersion, has the same sign as r²SCAN+rVV10."}, {"quantity": "desorption energy of the by-product, which includes the surface's relaxation afterwards, with no barrier searched for", "eV": {"r²SCAN+rVV10": 1.35, "optB88-vdW": 1.3, "rev-vdW-DF2": 1.2, "RPBE": 0.05}, "agreement": "The slab's 3 methods with dispersion agree on the sign, and span 0.15 eV, or 11% of r²SCAN+rVV10's value. RPBE, without dispersion, has the same sign as r²SCAN+rVV10."}], "notes": ["The search met a form of the surface 0.07 eV below the one that it began from, and energies count from the lower. A state that doesn't share that form may be too high by about as much."], "states": [{"state": "the path's start", "is": "a minimum", "energy_eV": -0.21, "lengths_Å": {"H162–S133": 2.11, "O161–H162": 0.99, "O161–Ru80": 2.34, "S133–Ru76": 2.36, "S133–Ru80": 3.15, "S133–Ru85": 2.35}}, {"state": "the saddle", "is": "a saddle", "energy_eV": 0.66, "lengths_Å": {"H162–S133": 1.39, "O161–H162": 1.81, "O161–Ru80": 2.1, "S133–Ru76": 2.35, "S133–Ru80": 2.97, "S133–Ru85": 2.3}, "angles_deg": {"O161–H162–S133": 133, "Ru76–S133–H162": 118, "Ru80–S133–H162": 68, "Ru85–S133–H162": 112}, "imaginary_wavenumber_per_cm": 107, "bonded_neighbours_Å": {"Ru76": "S133 2.35, 9 Ru at 2.61 to 2.75", "Ru80": "O161 2.10, 9 Ru at 2.56 to 2.75", "Ru85": "S133 2.30, 9 Ru at 2.57 to 2.73", "S133": "H162 1.39, C132 1.83, Ru85 2.30, Ru76 2.35", "O161": "H163 0.97, Ru80 2.10", "H162": "S133 1.39"}, "bader_charges_e": {"Ru76": 0.04, "Ru80": 0.24, "Ru85": 0.07, "S133": -0.17, "O161": -1.12, "H162": 0.14}, "work_function_eV": 2.99, "dipole_e_Å": 1.86}, {"state": "the path's end", "is": "a minimum", "energy_eV": 0.57, "lengths_Å": {"H162–S133": 1.37, "O161–H162": 2.34, "O161–Ru80": 2.16, "S133–Ru76": 2.35, "S133–Ru80": 2.93, "S133–Ru85": 2.29}, "bonded_neighbours_Å": {"Ru76": "S133 2.35, 9 Ru at 2.61 to 2.74", "Ru80": "O161 2.16, 9 Ru at 2.55 to 2.74", "Ru85": "S133 2.29, 9 Ru at 2.57 to 2.73", "S133": "H162 1.37, C132 1.84, Ru85 2.29, Ru76 2.35", "O161": "H163 0.97, Ru80 2.16, Ru79 2.23", "H162": "S133 1.37"}, "bader_charges_e": {"Ru76": 0.04, "Ru80": 0.2, "Ru85": 0.06, "S133": -0.09, "O161": -1.11, "H162": 0.01}, "work_function_eV": 2.98, "dipole_e_Å": 1.87, "other_bonds_since_the_reactants": "Ru79–O161 formed, and Ru79–C139 and Ru79–H141 parted"}, {"state": "the surface after the step", "is": "a minimum", "lengths_Å": {"O161–Ru80": 2.18}, "bonded_neighbours_Å": {"Ru76": "H111 1.94, C109 2.39, 9 Ru at 2.60 to 2.76", "Ru80": "O161 2.18, 9 Ru at 2.57 to 2.76", "Ru85": "9 Ru at 2.54 to 2.72", "O161": "H163 0.97, Ru79 2.15, Ru80 2.18"}, "bader_charges_e": {"Ru76": 0.05, "Ru80": 0.15, "Ru85": -0.03, "O161": -1.1}, "work_function_eV": 3.07, "dipole_e_Å": 1.8, "other_bonds_since_the_reactants": "Ru76–C109, Ru76–H111 and Ru79–O161 formed, and Ru79–C139 and Ru79–H141 parted"}, {"state": "the leaving gas", "is": "a molecule of C₂H₆S", "lengths_Å": {"H162–S133": 1.34}, "bonded_neighbours_Å": {"S133": "H162 1.34, C132 1.82", "H162": "S133 1.34"}, "bader_charges_e": {"S133": 0.0, "H162": -0.06}, "homo_lumo_gap_eV": {"r²SCAN+rVV10": 5.41}}], "vibrations_at_its_top": {"method": "r²SCAN+rVV10, harmonic, with imaginary wavenumbers written as negative", "moving_atoms": "C2H8OS", "zero_point_energy_less_the_reactants_eV": 0.02, "wavenumbers_per_cm": [3723, 3119, 3090, 3079, 3031, 3016, 2785, 2164, 1485, 1478, 1436, 1391, 1250, 1244, 1178, 1068, 1035, 973, 970, 836, 755, 731, 708, 635, 488, 390, 384, 267, 210, 191, 176, 153, 128, 86, 71, -75]}, "positions_Å": {"the saddle": "Ru76 12.15 0.77 12.36; Ru80 14.90 0.76 12.32; Ru85 13.48 3.09 12.31; C131 11.89 1.74 16.79; C132 12.09 2.71 15.65; S133 12.96 1.93 14.23; H134 11.38 2.24 17.62; H135 12.84 1.36 17.16; H136 11.27 0.90 16.48; H137 11.15 3.07 15.22; H138 12.70 3.58 15.93; O161 15.66 0.78 14.27; H162 14.09 1.45 14.87; H163 15.74 -0.15 14.53", "the surface after the step": "Ru76 12.12 0.78 12.34; Ru79 17.46 0.78 12.29; Ru80 14.88 0.79 12.36; Ru85 13.49 3.09 12.28; O161 16.24 0.83 14.07; H163 16.24 -0.05 14.45"}}], "rates": {"about": "Rates are by transition-state theory, from each named method's energies on r²SCAN+rVV10's structures, with a value for each temperature. The spread is the range of the methods' logarithms. rev-vdW-DF2 and optB88-vdW are close kin, so their agreement shows little. Gases are ideal, with their translation, rigid rotation, symmetry number and spin. Calculated vibrations are r²SCAN+rVV10's harmonic ones, of the whole molecule and of the surface's light atoms that it engages. A small imaginary one counts as real, and any under 50 cm⁻¹ is raised to that. Every site is taken to cover 0.2 nm², to match the calculated one, to ignore its neighbours and to trap each molecule that strikes it while it's empty. Desorption follows from that by detailed balance. “At once” marks a constant over kT/h, about 10¹³ s⁻¹, where this theory fails and no spread is given. A reaction's rate is how fast an unreacted site is converted for good, if that were its only reaction. A layer's group that leaves as a molecule counts as lost only once it's in the gas. The rate includes the wait for a molecule, so it can't exceed the collisions, and methods that all reach that limit may still differ on the barrier. Tunnelling, other conformers and a weakly bound molecule's free gliding are left out, so the spread isn't the whole error. These are single steps on an ideal face, and not rates of growth.", "celsius": [150, 250, 350, 450], "gas_pressure_Pa": 10, "log10_collisions_with_a_site_per_second": [4.8, 4.7, 4.7, 4.7], "the_whole_molecule": {"vibrations": "calculated", "entropy_of_adsorption_J_per_mol_K_at_250_C_and_1_bar": -145, "desorption": {"log10_prefactor_per_second_at_250_C": 16.1, "arrhenius_activation_energy_eV_at_250_C": {"r²SCAN+rVV10": 0.45}, "log10_rate_constant_per_second": {"r²SCAN+rVV10": [10.7, 11.7, 12.4, 12.9], "rev-vdW-DF2": ["at once", "at once", "at once", "at once"], "optB88-vdW": ["at once", "at once", "at once", "at once"]}}, "log10_share_of_sites_taken_if_it_did_not_react": {"r²SCAN+rVV10": [-5.9, -7.0, -7.7, -8.2], "rev-vdW-DF2": [-8.2, -8.9, -9.3, -9.6], "optB88-vdW": [-8.4, -9.0, -9.4, -9.7], "spread": [2.5, 2.0, 1.7, 1.5]}}, "reactions": [{"equation": "C₂H₅S* + H₂O → C₂H₆S + OH*", "vibrations": "calculated", "over_its_transition_state_from_the_bound_molecule": {"log10_prefactor_per_second_at_250_C": 12.4, "arrhenius_activation_energy_eV_at_250_C": {"r²SCAN+rVV10": 1.14, "rev-vdW-DF2": 0.98, "optB88-vdW": 0.85}, "log10_rate_constant_per_second": {"r²SCAN+rVV10": [-1.2, 1.4, 3.2, 4.4], "rev-vdW-DF2": [0.6, 2.9, 4.4, 5.5], "optB88-vdW": [2.2, 4.1, 5.4, 6.4], "spread": [3.4, 2.7, 2.2, 2.0]}}, "log10_reverse_rate_constant_per_second": {"r²SCAN+rVV10": [12.0, 12.2, 12.3, 12.3], "rev-vdW-DF2": [12.3, 12.4, 12.5, 12.5], "optB88-vdW": [12.2, 12.3, 12.4, 12.4], "spread": [0.3, 0.2, 0.2, 0.2]}, "desorption_of_its_by_product": {"log10_prefactor_per_second_at_250_C": 17.8, "arrhenius_activation_energy_eV_at_250_C": {"r²SCAN+rVV10": 1.21, "rev-vdW-DF2": 1.07, "optB88-vdW": 1.17}, "log10_rate_constant_per_second": {"r²SCAN+rVV10": [3.4, 6.1, 8.0, 9.3], "rev-vdW-DF2": [5.1, 7.5, 9.2, 10.3], "optB88-vdW": [3.9, 6.6, 8.4, 9.7], "spread": [1.7, 1.4, 1.2, 1.0]}}, "log10_chance_that_a_colliding_molecule_reacts_before_it_leaves": {"r²SCAN+rVV10": [-20.5, -16.3, -13.5, -11.5], "rev-vdW-DF2": [-19.6, -15.6, -12.9, -10.9], "optB88-vdW": [-19.3, -15.3, -12.7, -10.7], "spread": [1.2, 1.0, 0.8, 0.8]}, "log10_rate_per_site_per_second": {"r²SCAN+rVV10": [-15.7, -11.6, -8.8, -6.8], "rev-vdW-DF2": [-14.8, -10.9, -8.2, -6.3], "optB88-vdW": [-14.5, -10.6, -8.0, -6.1], "spread": [1.2, 1.0, 0.8, 0.7]}}]}, "notes_on_the_results": {"doubts": ["The layer is crowded, in that its weakest molecule gains 0.5 eV less than a lone one in r²SCAN+rVV10. Any one molecule's loss can relieve that, so a fast loss may only thin the layer."]}, "run_times": ["r²SCAN+rVV10 relaxation, with the learned potential PET-MAD choosing the steps, 7 runs (154 to 163 atoms): 356 to 1,698 s each on 16 vCPUs (AMD EPYC, Intel Xeon).", "r²SCAN+rVV10 single point, with a search for lower electronic states, 10 runs (154 to 163 atoms): 1,608 to 6,347 s each on 16 vCPUs (AMD EPYC, Intel Xeon).", "r²SCAN+rVV10 relaxation of a molecule in the DFT code, with the learned potential PET-MAD choosing the steps, 2 runs (3 to 9 atoms): 14 to 46 s each on 8 vCPUs (AMD EPYC, Intel Xeon).", "r²SCAN+rVV10 single point of a molecule in the DFT code, with a search for lower electronic states, 2 runs (3 to 9 atoms): 15 to 70 s each on 8 vCPUs (AMD EPYC, Intel Xeon).", "search for the step's paths with the learned potential PET-MAD and D3(BJ) (163 atoms): 4,607 s on 32 vCPUs (Intel Xeon).", "r²SCAN+rVV10 search for saddles and their ends in the DFT code, with the learned potential PET-MAD choosing the steps (163 atoms): 4,910 s on 16 vCPUs (AMD EPYC).", "anneals by molecular dynamics, and relaxations with a learned potential, and not DFT (154 atoms): 60 s on one shared H100.", "rev-vdW-DF2 single point of a molecule in the DFT code, with a search for lower electronic states, 2 runs (3 to 9 atoms): 9 to 45 s each on 8 vCPUs (AMD EPYC, Intel Xeon).", "optB88-vdW single point of a molecule in the DFT code, with a search for lower electronic states, 2 runs (3 to 9 atoms): 16 to 45 s each on 8 vCPUs (AMD EPYC, Intel Xeon).", "RPBE single point of a molecule in the DFT code, with a search for lower electronic states, 2 runs (3 to 9 atoms): 6 to 24 s each on 8 vCPUs (AMD EPYC, Intel Xeon).", "rev-vdW-DF2 single point, with a search for lower electronic states (160 atoms): 915 s on 16 vCPUs (AMD EPYC).", "optB88-vdW single point, with a search for lower electronic states (160 atoms): 3,368 s on 16 vCPUs (Intel Xeon).", "RPBE single point, with a search for lower electronic states (160 atoms): 1,529 s on 16 vCPUs (Intel Xeon).", "rev-vdW-DF2 single points on 4 structures in the DFT code, with a search for lower electronic states (163 atoms): 5,604 s on 16 vCPUs (Intel Xeon).", "optB88-vdW single points on 4 structures in the DFT code, with a search for lower electronic states (163 atoms): 7,312 s on 16 vCPUs (Intel Xeon).", "RPBE single points on 4 structures in the DFT code, with a search for lower electronic states (163 atoms): 6,408 s on 16 vCPUs (Intel Xeon).", "r²SCAN+rVV10 force constants by finite differences in the DFT code, 6 runs (154 to 163 atoms): 1,388 to 12,444 s each on 16 vCPUs (AMD EPYC, Intel Xeon).", "r²SCAN+rVV10 force constants by finite differences in the DFT code, 2 runs (3 to 9 atoms): 57 to 741 s each on 8 vCPUs (AMD EPYC, Intel Xeon)."]}